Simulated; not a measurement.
{"formula": "Y4Pt5Zn", "space_group": "C2/m", "property": "electric field gradients and quadrupole couplings", "method": {"name": "r²SCAN", "program": "dft", "known_error": "These runs use's own PAW data, which differ from the ground state's."}, "notes": ["The gradients are for atoms at rest. Vzz is the tensor's principal value of largest size. A coupling is the size of eQVzz/h, for the isotope's tabulated quadrupole moment Q (Stone, IAEA, INDC(NDS)-0833, 2021). A site's number counts its element's sites in the structure's order.", "Spin–orbit coupling is left out, which can move the gradients at and beside Pt. In our tests it moved some heavy elements' by next to nothing, and Bi's in Bi₂Se₃ by over half."], "caution": "Some of these results are doubtful; see the notes after them.", "structure": {"cell": {"a": 17.177, "b": 4.333, "c": 5.59, "beta": 101.08}, "sites": [["Y", "4i", 0.1724, 0, 0.8179], ["Y", "4i", 0.3898, 0, 0.7341], ["Pt", "2a", 0, 0, 0], ["Pt", "4i", 0.2307, 0, 0.3375], ["Pt", "4i", 0.4408, 0, 0.266], ["Zn", "2c", 0, 0, 0.5]], "relaxed_in": "r²SCAN", "starting_structure": "a guess, made by putting other elements into another crystal's structure, and relaxing or resizing it with learned potentials"}, "values": {"sites": {"Y1": {"Vzz_1e21_V_per_m2": 2.57, "asymmetry": 0.39}, "Y2": {"Vzz_1e21_V_per_m2": 4.11, "asymmetry": 0.65}, "Pt1": {"Vzz_1e21_V_per_m2": 23.5, "asymmetry": 0.54, "Vzz_axis": "at 61° to its shortest bond (to Zn)"}, "Pt2": {"Vzz_1e21_V_per_m2": 15.2, "asymmetry": 0.32, "Vzz_axis": "at 89° to its shortest bond (to Pt)"}, "Pt3": {"Vzz_1e21_V_per_m2": -14.8, "asymmetry": 0.67, "Vzz_axis": "along b"}, "Zn": {"Vzz_1e21_V_per_m2": 7.69, "asymmetry": 0.13, "isotope": "67Zn", "quadrupole_coupling_size_MHz": 22.7, "highest_NQR_line_MHz": 6.78}}}, "ground_state": {"method": "r²SCAN", "program": "dft", "energy_above_hull_meV_per_atom": 7, "magnetic_order": "none"}, "notes_on_the_results": {"notes": ["By Löwdin's projections in the DFT code, Pt1's d orbitals hold 9.15 electrons, and dxy + dx²−y² − (dxz + dyz)/2 − dz² is −0.05, with z along the axis of Vzz; Pt2's d orbitals hold 9.09 electrons, and dxy + dx²−y² − (dxz + dyz)/2 − dz² is −0.04, with z along the axis of Vzz; Pt3's d orbitals hold 9.10 electrons, and dxy + dx²−y² − (dxz + dyz)/2 − dz² is +0.01, with z along the axis of Vzz. These counts move charge from anions to cations, so they compare only between sites with like neighbours, and to about 0.03 electron. A positive imbalance makes Vzz more positive, but uneven p orbitals, which aren't counted, often outweigh it.", "The gradient at Pt1, Pt2 and Pt3 is what is left of large parts that cancel.", "At Y1, Y2 and Zn, a coarser mesh of k-points may change the gradient by up to a quarter, or by 0.04 × 10²¹ V/m² where it is small.", "We haven't compared a gradient at Pt1, Pt2 and Pt3 with measurement, so the known error doesn't cover it."]}, "run_times": {"this_property": ["r²SCAN single point with electric field gradients (10 atoms, 1,920 k-points): 3.8 min on 16 vCPUs (Intel Xeon).", "r²SCAN single point with electric field gradients on a coarser k-mesh as a check (10 atoms, 972 k-points): 4.0 min on 4 vCPUs (Intel Xeon).", "r²SCAN single point (10 atoms, 480 k-points): 23 s on 16 vCPUs (AMD EPYC).", "Together these used 83 vCPU-minutes."]}}